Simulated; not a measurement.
{"formula": "SrZnBe2F8", "space_group": "C2/m", "property": "relaxed structure and formation energy", "method": {"name": "r²SCAN", "program": "dft", "known_error": "On oxides and halides in our tests, it missed measured formation enthalpies by 0.07 eV per atom and volumes by 1% on average. Its competing phases and elements may have used any of our builds. Put on one zero, their energies agreed within 0.13 meV per atom in nine of ten, but about one magnetic run in fifty ended in another state."}, "notes": ["A learned potential took the relaxation's first steps, and DFT finished it. No distortion of lower symmetry was looked for, except any that an order of spins or orbitals brings, so the crystal may be unstable against one.", "The hull is built from a list of measured and predicted phases of these elements, in the same method. Most of those were relaxed by a learned potential and then loosely by DFT, which in a few left the potential's cell as it was.", "A label such as F1 counts that element's sites, in the structure's order.", "The formation energy is relative to fcc Sr (ferromagnetic in r²SCAN, unlike the real metal; the moments lower that metal by about 8 meV per Sr atom), hcp Zn, hcp Be and F₂ molecules.", "Our list of phases has no other structure of this formula, so none was compared.", "The gap of a halide in r²SCAN is typically 25 to 35% too narrow, by our tests."], "values": {"formation_energy_eV_per_atom": -3.449, "energy_above_hull_meV_per_atom": 38, "cohesive_energy_eV_per_atom": 4.94, "band_gap_eV": 6.72, "gap_is_direct": false, "least_direct_gap_eV": 6.9, "density_g_per_cm3": 3.56, "volume_Å3_per_atom": 12.54, "magnetic_order": "none", "dimensions_of_bonding": 3, "is_polar": false, "nearest_neighbours_Å": {"Be–F": 1.52, "Zn–F": 1.94, "Sr–F": 2.48}, "neighbours": {"Sr": "10 F (4 at 2.48, 2 at 2.49 and 4 at 3.11 Å)", "Zn": "6 F (2 at 1.94 and 4 at 2.08 Å) [ZnF₆ octahedron, angles 81 to 99°]", "Be": "4 F (1 at 1.52, 1 at 1.55 and 2 at 1.56 Å) [BeF₄ tetrahedron, angles 106 to 117°]", "F1": "1 Be at 1.52 Å and 1 Zn at 1.94 Å", "F2": "1 Be at 1.55 Å and 3 Sr (1 at 2.49 and 2 at 3.11 Å)", "F3": "1 Be at 1.56 Å, 1 Zn at 2.08 Å and 1 Sr at 2.48 Å"}, "shortest_distances_of_other_pairs_Å": {"Zn–Be": 3.24, "Sr–Be": 3.44, "Sr–Zn": 3.65, "Be–Be": 3.9}, "lowest_mixture_of_other_formulas": [{"formula": "SrBeF4", "space_group": "P2_1/c", "share_of_atoms": 0.5, "formation_energy_eV_per_atom": -3.927, "structure_is_by_analogy": true}, {"formula": "BeF2", "space_group": "P3_121", "share_of_atoms": 0.25, "formation_energy_eV_per_atom": -3.503, "structure_is_from": "the Materials Project"}, {"formula": "ZnF2", "space_group": "P4_2/mnm", "share_of_atoms": 0.25, "formation_energy_eV_per_atom": -2.591, "structure_is_from": "the Materials Project"}], "energy_above_that_mixture_meV_per_atom": 38}, "structure": {"cell": {"a": 7.822, "b": 5.291, "c": 7.295, "beta": 94.27}, "sites": [["Sr", "2a", 0, 0, 0], ["Zn", "2c", 0, 0, 0.5], ["Be", "4i", 0.3748, 0, 0.721], ["F", "4i", 0.2461, 0, 0.5546], ["F", "4i", 0.3018, 0, 0.9133], ["F", "8j", 0.0131, 0.2561, 0.2857]], "relaxed_in": "r²SCAN", "before_relaxation": {"source": "a calculated one from the Alexandria database", "space_group": "C2/m", "cell": {"a": 8.054, "b": 5.381, "c": 7.384, "beta": 93.42}, "sites": [["Sr", "2a", 0, 0, 0], ["Zn", "2c", 0, 0, 0.5], ["Be", "4i", 0.3675, 0, 0.7237], ["F", "4i", 0.2405, 0, 0.5606], ["F", "4i", 0.2944, 0, 0.915], ["F", "8j", 0.0222, 0.2571, 0.2841]]}}, "notes_on_the_results": {"notes": ["Through its 10 F, Sr shares edges with 6 Sr, 2 Zn and 4 Be, and corners with 2 Be. Through its 6 F, Zn shares edges with 2 Sr, and corners with 6 Be. Through its 4 F, Be shares edges with 2 Sr, and corners with 1 Sr and 3 Zn.", "No moments survive from a start with parallel spins.", "The band gap is indirect, from a point near k = (0.71, 0.39, 0.21) to Γ. The least direct gap lies at Γ. Here k is in the reciprocal axes of the conventional cell."]}, "run_times": {"relaxation_and_ground_state": ["The learned potential PET-MAD, first guess at the structure, which DFT may not use (12 atoms): 17 s on 4 vCPUs (AMD EPYC).", "r²SCAN single point, 2 runs (12 atoms): 8 s (256 k-points) and 9 s (64 k-points, spin-polarised) on 4 vCPUs.", "r²SCAN relaxation (12 atoms, 64 k-points, 6 steps): 8 s on 4 vCPUs (AMD EPYC).", "r²SCAN single point with band energies (12 atoms, 64 k-points, bands at 125 k-points): 8 s on 16 vCPUs (Intel Xeon).", "r²SCAN single point with band energies (12 atoms, 64 k-points, bands at 36 k-points): 6 s on 4 vCPUs (AMD EPYC).", "Together these used 5.3 vCPU-minutes."]}}